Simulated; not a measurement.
{"step": "cyclo[C(CH2CH3)(O)CHCHCHCH]* → (EtCp)* + O*", "abbreviations": {"EtCp": "ethylcyclopentadienyl, C7H9"}, "face": "Ir(100)", "about": "Part of a network of reactions for the thermal atomic layer deposition of Ir on itself. The slab was cut from the crystal at rev-vdW-DF2's lattice (a = 3.859 Å), and is 7.7 Å thick, with its lowest 60% of atoms held. In rev-vdW-DF2 its surface energy is 22% above that of the lowest face that was tried, (111). In rev-vdW-DF2's tests of this slab with Cl, CO and an adatom, a finer k-mesh than the energies' moved an energy of adsorption by up to 0.009 eV (0.5%), a wider cell (where the site was the same) by 0.02 eV (0.9%), and more held layers by 0.06 eV (3.3%), where the percentages are of those energies' mean size. This face is as it was cut. A real clean Ir(100) takes on a denser, nearly hexagonal top layer, which many adsorbates undo, and which wasn't calculated.", "method": "Plane-wave PAW DFT in our DFT code. rev-vdW-DF2 made the structures and vibrations, from starts that learned potentials proposed, and r²SCAN+rVV10, optB88-vdW and RPBE are single points on those structures. optB88-vdW is close kin to rev-vdW-DF2, so their agreement shows little, and RPBE has no dispersion, so it binds large fragments too weakly. A star marks what is adsorbed. Each fragment is alone in its cell on a clean face, where a film that grows is crowded and rough. Energies are electronic, with no zero-point energy unless they say so. The slab is Ir80, with its lowest 48 atoms held, in a cell of 1.19 nm² by 27.5 Å, with a dipole correction. Its k-mesh is 2×2 shifted for structures and 3×3 shifted for energies, which are extrapolated from a Gaussian smearing of 0.2 eV. Each energy had a search for lower electronic states. rev-vdW-DF2's also tested for a magnet, and the other methods have spin only where it found one. Wavenumbers are with the slab held still, so by the reduced mass the stretch of a bond to one of its atoms is too low, by up to about half where that atom is much the lighter. Reactants and products are each at their lowest found, and apart, from runs that aren't among those timed here. Atoms count as bonded within 1.22 times the sum of their covalent radii plus 0.1 Å, and hollows of different stacking aren't told apart.", "search": "The learned potential PET-MAD began 18 scans and 40 guesses with the bonds half made, and refined the lowest, which it also tried at 24 other places. Another learned potential climbed from 32 copies of the lowest tops. DFT tried 4 of the lowest paths, and a lower one may exist. Moves between sites and conformers are taken to be faster than the step. One calculator jumped between all these structures, which is the likely cause of any warning on its trajectory's energy.", "known_errors": ["Against 15 barriers of small molecules on Ru, Rh, Ir and NiAl, derived from measurements (three are those of functionals that match molecular beams, one of them RPBE), the mean absolute error was 0.41 eV (46% of the mean size) in rev-vdW-DF2, 0.50 (55%) in r²SCAN+rVV10, 0.35 (39%) in optB88-vdW and 0.16 (18%) in RPBE. On average rev-vdW-DF2 put the 7 from the gas 0.56 eV (77%) too low, the 5 splittings on the surface 0.29 eV (31%) too low and the 3 recombinations 0.28 eV (22%) too high. In rev-vdW-DF2, 29 differences between them of over 0.2 eV (0.87 on average) were 58% off, and 86% had the right sign. So rev-vdW-DF2 missed our pass mark (0.2 eV and 25%, with differences under 50% off and 85% right in sign). RPBE met it. Trends between faces are barely tested. No measured case had a halogen, a precursor or a large ligand, or was on Mo or a silicide.", "A random 162 steps were searched again on PET-MAD alone, about three times as hard and from another seed. In rev-vdW-DF2 its top was over 0.1 eV lower (about 14% of a typical barrier) in 24, and that much higher in 11. Only 10 of the lower ones were converged saddles that lead to the products, and those were at most 0.5 eV lower.", "As a test of the program alone, VASP made r²SCAN+rVV10 single points on the same structures for 1099 steps of smaller fragments without spin. Its barriers differed from our DFT code's by a mean 0.004 eV (0.6% of their mean size), and by at most 0.03."], "outcome": "The top is a saddle that was converged on DFT's forces, with a negative curvature along its mode. DFT relaxations from its two sides gave the structures before and after it. Those could stop at 0.05 eV/Å, so either may be a shelf and no true minimum.", "top_above_the_reactants_eV": {"rev-vdW-DF2": 0.59, "r²SCAN+rVV10": 0.73, "optB88-vdW": 0.59, "RPBE": 0.61, "range": "0.14 eV, 22% of their mean size (0.14 eV without RPBE)"}, "reaction_energy_eV": {"rev-vdW-DF2": -0.7, "r²SCAN+rVV10": -0.68, "optB88-vdW": -0.69, "RPBE": -0.72, "range": "0.04 eV, 6% of their mean size (0.02 eV without RPBE)", "signs": "agree"}, "rates": {"about": "By transition-state theory, at kT/h over the highest in free energy of the top and the two sides, with no tunnelling, diffusion or count of equivalent paths. Where two fragments meet, a constant is per site, and is to be multiplied by both coverages. The adsorbate's atoms vibrate harmonically on a rigid slab, with imaginary modes and those under 50 cm⁻¹ raised to that, which understates the entropy of what is loosely bound.", "°C": [200, 300, 400], "forward": {"rev-vdW-DF2_zero_point_change_to_the_top_eV": -0.09, "rev-vdW-DF2_prefactor_over_the_top_at_300_°C_per_s": "9.0e+12", "log10_rate_constant_per_s": {"rev-vdW-DF2": [7.6, 8.6, 9.3], "r²SCAN+rVV10": [6.0, 7.3, 8.2], "optB88-vdW": [7.6, 8.6, 9.3], "RPBE": [7.4, 8.4, 9.1], "range": [1.6, 1.3, 1.1], "range_without_RPBE": [1.6, 1.3, 1.1]}}, "backward": {"rev-vdW-DF2_zero_point_change_to_the_top_eV": -0.02, "rev-vdW-DF2_prefactor_over_the_top_at_300_°C_per_s": "1.1e+12", "log10_rate_constant_per_s": {"rev-vdW-DF2": [-1.5, 0.9, 2.5], "r²SCAN+rVV10": [-2.9, -0.3, 1.6], "optB88-vdW": [-1.4, 0.9, 2.6], "RPBE": [-1.9, 0.5, 2.2], "range": [1.5, 1.2, 1.0], "range_without_RPBE": [1.5, 1.2, 1.0]}}}, "in_rev-vdW-DF2": {"apart": {"cyclo[C(CH2CH3)(O)CHCHCHCH]*": "O to 2 Ir; C to 1 Ir (×4)", "(EtCp)*": "C to 1 Ir (×5)", "O*": "O to 2 Ir"}, "along_the_path": {"before": {"eV_against_the_top_on_the_structures_mesh": -0.56, "parting_C8–O9_Å": 1.46, "bonded": "O to 2 Ir; C to 1 Ir (×4)"}, "top": {"eV_against_the_top_on_the_structures_mesh": 0.0, "parting_C8–O9_Å": 1.94, "bonded": "O to 2 Ir; C to 1 Ir (×4)"}, "after": {"eV_against_the_top_on_the_structures_mesh": -1.06, "parting_C8–O9_Å": 3.19, "bonded": "O to 2 Ir; C to 1 Ir (×4)"}}, "at_the_top": {"bonds_to_the_slab_Å": {"O9–Ir(s)": [2.04, 2.04], "C10–Ir(s)": [2.1], "C12–Ir(s)": [2.21], "C14–Ir(s)": [2.21], "C16–Ir(s)": [2.1]}, "own_bonds_Å": {"C1–C5": 1.54, "C5–C8": 1.5, "C8–C10": 1.49, "C10–C12": 1.52, "C12–C14": 1.5, "C8–C16": 1.49, "C14–C16": 1.52}, "bader_charge_e": -0.71, "bader_charges_e": {"C1": 0.03, "C5": 0.08, "C8": 0.13, "O9": -0.78, "C10": -0.11, "C12": -0.1, "C14": -0.1, "C16": -0.11}, "work_function_eV": {"clean": 5.81, "with_it": 4.7}, "d_band_centre_of_the_bonded_atoms_when_clean_eV": -2.02, "largest_move_of_a_slab_atom_Å": 0.11, "wavenumbers_cm-1": "307i 74 99 142 168 170 223 235 319 373 394 413 470 500 593 601 682 685 781 813 832 839 884 918 932 950 957 999 1014 1018 1098 1163 1192 1203 1204 1279 1281 1304 1359 1426 1447 1454 2947 2954 2967 2980 2990 3017 3022 3023 3024", "structure_Å": "C1 0.00 0.00 4.92; H2 0.89 -0.64 4.89; H3 -0.89 -0.65 4.89; H4 0.00 0.53 5.89; C5 -0.01 1.02 3.77; H6 -0.90 1.66 3.84; H7 0.88 1.67 3.84; C8 -0.01 0.32 2.44; O9 -0.01 2.02 1.50; C10 -1.19 -0.50 2.05; H11 -2.13 -0.29 2.57; C12 -0.76 -1.95 1.96; H13 -1.25 -2.63 2.67; C14 0.75 -1.95 1.96; H15 1.24 -2.63 2.67; C16 1.18 -0.50 2.05; H17 2.12 -0.29 2.57; Ir(s) -1.41 2.46 0.10; Ir(s) 1.40 2.46 0.10; Ir(s) -1.43 -0.26 -0.02; Ir(s) -1.36 -2.92 0.07; Ir(s) 1.35 -2.92 0.07; Ir(s) 1.42 -0.26 -0.02"}}, "run_times": ["a search for a fragment's poses with the learned potential PET-MAD (97 atoms): 939 s on 16 vCPUs (Intel Xeon).", "a search for a step's saddles with the learned potential PET-MAD (97 atoms): 1,209 s on 16 vCPUs (AMD EPYC).", "rev-vdW-DF2 search for a saddle and its ends in our DFT code, with the learned potential PET-MAD choosing the steps, 2 runs (97 atoms): 1,316 to 2,988 s each on 16 vCPUs (Intel Xeon).", "rev-vdW-DF2 relaxation of a slab in our DFT code (80 atoms): 58 s on 16 vCPUs (Intel Xeon).", "rev-vdW-DF2 single point on a slab in our DFT code, with a search for lower electronic states, 3 runs (80 to 97 atoms): 70 to 650 s each on 16 vCPUs (AMD EPYC, Intel Xeon).", "r²SCAN+rVV10 single point on a slab in our DFT code, with a search for lower electronic states, 2 runs (80 to 97 atoms): 261 s each on 16 vCPUs (AMD EPYC).", "optB88-vdW single point on a slab in our DFT code, with a search for lower electronic states, 2 runs (80 to 97 atoms): 65 to 110 s each on 16 vCPUs (AMD EPYC, Intel Xeon).", "RPBE single point on a slab in our DFT code, with a search for lower electronic states, 2 runs (80 to 97 atoms): 49 to 111 s each on 16 vCPUs (AMD EPYC, Intel Xeon).", "searches for saddles and their ends with a learned potential, and not DFT (97 atoms): 23 s on one shared H100.", "rev-vdW-DF2 force constants of an adsorbate by finite differences in our DFT code, 3 runs (97 atoms): 739 to 1,554 s each on 16 vCPUs (AMD EPYC, Intel Xeon)."]}